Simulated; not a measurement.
{"material": "amorphous SiO₂/largely crystalline HfO₂ with an oxide layer of 50% Mg and 50% Ti", "family": "dipole layers between amorphous silica and largely crystalline hafnia", "design": {"dopant": "Mg", "codopant": "Ti", "share": 50}, "added_cations_1e14_per_cm2": {"Mg": 3.63, "Ti": 3.63}, "method": "Learned potentials made this structure. NEP89 quenched the two films, and PET-MAD relaxed them, and then, with every mass set to 25 u, melted the middle of the stack at 5000 K, held it at 3200 K for 4.5 ps, cooled it to 1400 K in 9 ps and then to 100 K, and relaxed it. r²SCAN at 500 eV (PAW, Γ point, dipole correction) then relaxed it for up to 12 steps, towards 0.12 eV/Å. Atoms tagged 0 stayed where the potentials put them, and those tagged 2 moved as one body. The undoped stacks' and crystalline oxides' values were calculated beforehand in the DFT code, with the same PAW files. A threshold shift is the vacuum step of a blank, which is the same stack with a layer of HfO₂, less this stack's.", "check_against_measurements": "This method missed its check: for six elements, differences between mean shifts were 0.32 V off, where 0.25 was allowed and predicting no change gives 0.44. That supports a large change's direction, and not its size. The other quantities are unchecked. Measured with Ti alone, in other stacks: about +0.25 V for 1 nm of its oxide (Maeng et al., Applied Physics Letters 96, 082905, 2010).", "limits": "There is no silicon channel, gate metal or fixed charge, and the layer was put at the interface by hand. The potentials have no explicit long-range electrostatics. PET-MAD's energies favour large dipoles more than r²SCAN's do, so it probably exaggerates differences between layers. The slab's free faces can set its gap. The melt's height is fixed by an assumed volume for each oxide, which the added thickness mostly repeats.", "note": "This is one small glass. Its step scatters from glass to glass by 0.6 to 1.2 V, depending on the layer, so only the mean of many is a prediction. A state's shares are as the DFT code divides it among the atoms, and another division would give other shares.", "zero_of_the_shifts": "The blank only adds HfO₂ to HfO₂, which should shift nothing, yet its vacuum step lies 0.26 ± 0.05 V from that of the stack with no layer, for an unknown cause. So the zero of these shifts is unsure by about that much, and those from the blank were mostly more negative than the measured ones. This layer's mean shift is negative from the blank and positive from the stack with no layer, so the calculation doesn't show which way it moves a threshold.", "threshold_shift_of_all_cells_V": {"mean": -0.203, "standard_error": 0.084, "cells": 128, "mean_from_the_stack_with_no_layer": 0.062}, "r2SCAN": {"vacuum_step_hafnia_less_silica_eV": -1.832, "slab_gap_eV": 3.089, "highest_filled_state_shares": {"Si": 0.03, "O": 0.95, "Hf": 0.0, "Ti": 0.0, "Mg": 0.02}, "lowest_empty_state_shares": {"Si": 0.0, "O": 0.23, "Hf": 0.07, "Ti": 0.7, "Mg": 0.0}, "threshold_shift_V": -0.19, "largest_force_left_eV_per_angstrom": 0.094, "dopants": {"Mg": {"effective_coordination_number": 4.11, "oxygen_bond_angstrom": 2.018, "share_of_its_oxygens_on_Si": 0.47, "share_of_its_oxygens_on_Hf": 0.53}, "Ti": {"effective_coordination_number": 4.24, "oxygen_bond_angstrom": 1.876, "share_of_its_oxygens_on_Si": 0.26, "share_of_its_oxygens_on_Hf": 0.74}}, "Si_O_Si_bridges": 43, "oxygens_on_one_Si": 10, "O_O_bonds": 0}, "structure_from_the_learned_potentials": {"cell_angstrom": [10.5, 10.5, 29.0], "elements": "Si O Si O Si O Si Si O O O Si O Si O O O Si O O O O Si O Si O O O O Si O O O O O O Si Si Si Si Si O O O O O Si O O O O O O O O O Si O O O Si Si O O O Si O Si O O Si Si O O Hf Hf O O Hf O Hf O O O O Hf Hf O Hf O Hf O O Hf O O O O O Hf O Hf O O O O Hf O O O O Hf O O Hf O O Hf Hf O O Hf O Hf Hf O Hf O O O Hf O O O Hf O O O O O O Hf Hf O Ti O O O Ti Mg O O O Ti O O Mg Ti Mg O Mg O O O", "tags": "01010000111111011111110110011001001011101000011110000010000101001101001012122112212112211222111221112121111122121111221112221212122122122212122211111111111111111111", "positions_angstrom": [[3.743, 9.258, 7.542], [4.851, 4.369, 10.62], [0.996, 9.025, 6.7], [4.602, 2.015, 11.654], [5.669, 6.847, 7.708], [3.729, 0.395, 7.755], [1.188, 6.043, 6.381], [9.689, 3.949, 6.149], [3.501, 0.4, 15.213], [3.124, 7.382, 12.887], [9.821, 6.8, 17.85], [8.727, 1.006, 9.584], [1.427, 7.605, 10.758], [1.41, 4.021, 11.124], [6.398, 7.084, 9.133], [8.458, 9.121, 13.15], [1.451, 5.257, 19.232], [4.541, 6.879, 13.527], [0.275, 4.554, 10.127], [8.914, 2.185, 10.721], [5.725, 1.495, 14.271], [10.16, 5.034, 15.461], [3.985, 4.706, 6.502], [8.669, 2.411, 13.3], [9.775, 5.904, 14.187], [5.349, 4.508, 5.576], [6.988, 3.467, 7.41], [0.508, 3.211, 12.201], [10.442, 0.738, 12.28], [10.188, 5.199, 8.815], [9.614, 4.097, 7.776], [8.899, 10.095, 10.369], [8.946, 6.193, 9.099], [3.477, 3.138, 6.74], [0.449, 6.729, 13.274], [4.702, 2.614, 8.822], [6.007, 4.865, 11.586], [7.96, 9.391, 11.576], [4.175, 2.912, 10.374], [4.295, 1.884, 7.438], [7.89, 3.826, 13.595], [2.595, 9.152, 6.392], [4.532, 5.652, 7.752], [8.241, 4.316, 5.444], [0.747, 9.041, 8.311], [2.54, 3.129, 10.388], [1.754, 6.838, 12.192], [7.94, 7.847, 11.029], [1.233, 9.318, 13.202], [8.18, 1.117, 6.406], [0.695, 7.567, 6.033], [9.844, 1.242, 8.415], [0.072, 10.287, 6.212], [0.232, 5.026, 5.563], [1.728, 10.137, 10.624], [2.716, 5.594, 5.977], [6.854, 4.629, 6.258], [5.634, 1.477, 6.625], [7.288, 1.22, 8.816], [6.62, 3.665, 12.547], [9.772, 1.103, 6.764], [9.776, 2.173, 12.108], [5.046, 8.304, 7.205], [3.22, 8.6, 8.935], [7.31, 5.314, 10.79], [7.69, 6.659, 9.995], [6.85, 6.189, 6.768], [1.742, 8.819, 9.651], [0.929, 5.877, 7.992], [10.278, 2.436, 5.965], [1.414, 0.049, 12.171], [7.044, 1.832, 7.32], [5.547, 8.101, 13.924], [3.07, 3.104, 21.543], [3.027, 1.59, 16.8], [1.822, 6.596, 23.13], [5.925, 4.851, 23.554], [0.671, 8.789, 15.877], [0.419, 8.512, 17.789], [0.675, 4.847, 23.556], [1.822, 3.099, 23.13], [2.047, 8.271, 18.898], [8.32, 3.098, 21.544], [6.956, 3.015, 19.212], [3.398, 3.024, 15.169], [9.734, 8.347, 22.026], [7.072, 3.099, 23.13], [4.624, 9.503, 17.732], [3.5, 9.955, 19.276], [0.678, 8.347, 23.55], [4.484, 8.351, 22.025], [5.599, 10.1, 21.74], [4.131, 6.498, 17.726], [0.187, 4.949, 17.465], [8.892, 5.02, 13.143], [0.677, 1.349, 23.553], [8.319, 6.602, 21.543], [7.106, 0.365, 18.164], [5.032, 1.723, 17.211], [7.117, 5.165, 16.736], [3.118, 4.852, 23.502], [8.462, 6.727, 19.459], [0.348, 6.595, 21.74], [9.288, 1.46, 19.884], [4.421, 8.134, 19.909], [9.665, 8.423, 19.868], [8.367, 10.111, 19.408], [6.669, 7.155, 16.262], [0.35, 3.099, 21.74], [3.068, 10.098, 21.542], [7.202, 8.418, 19.255], [9.735, 4.847, 22.027], [1.872, 5.506, 16.613], [4.263, 4.758, 19.91], [4.998, 3.06, 18.909], [8.653, 1.739, 16.43], [8.369, 1.352, 23.501], [1.821, 10.097, 23.127], [6.747, 1.017, 16.338], [9.846, 10.208, 17.935], [2.142, 0.462, 18.222], [9.735, 1.35, 22.026], [5.926, 1.349, 23.555], [7.07, 6.6, 23.129], [5.66, 7.833, 18.014], [3.119, 8.349, 23.5], [3.027, 6.452, 19.41], [3.118, 1.351, 23.495], [6.817, 6.057, 18.618], [8.366, 4.85, 23.498], [4.484, 4.85, 22.026], [4.352, 1.318, 19.872], [8.37, 8.35, 23.502], [8.318, 10.101, 21.544], [3.646, 4.854, 16.291], [5.598, 3.1, 21.741], [3.069, 6.6, 21.543], [5.927, 8.352, 23.553], [3.063, 3.267, 17.989], [0.346, 10.098, 21.74], [8.646, 4.306, 17.666], [4.486, 1.349, 22.024], [7.072, 10.099, 23.131], [5.598, 6.601, 21.739], [7.212, 8.267, 14.639], [7.144, 9.73, 15.592], [0.215, 2.951, 18.242], [6.687, 10.314, 11.662], [8.676, 3.207, 19.397], [1.744, 10.123, 14.92], [5.443, 4.247, 17.168], [7.311, 4.079, 15.048], [4.255, 5.934, 14.797], [10.234, 1.423, 17.184], [2.088, 5.285, 11.856], [1.022, 1.288, 15.952], [6.367, 1.527, 12.351], [3.932, 1.681, 13.936], [1.889, 3.386, 19.68], [8.857, 7.157, 14.714], [10.163, 8.55, 14.027], [5.429, 6.05, 12.472], [9.363, 4.874, 19.974], [2.488, 1.012, 12.901]]}, "structure_after_r2SCAN": {"cell_angstrom": [10.5, 10.5, 29.0], "elements": "Si O Si O Si O Si Si O O O Si O Si O O O Si O O O O Si O Si O O O O Si O O O O O O Si Si Si Si Si O O O O O Si O O O O O O O O O Si O O O Si Si O O O Si O Si O O Si Si O O Hf Hf O O Hf O Hf O O O O Hf Hf O Hf O Hf O O Hf O O O O O Hf O Hf O O O O Hf O O O O Hf O O Hf O O Hf Hf O O Hf O Hf Hf O Hf O O O Hf O O O Hf O O O O O O Hf Hf O Ti O O O Ti Mg O O O Ti O O Mg Ti Mg O Mg O O O", "tags": "01010000111111011111110110011001001011101000011110000010000101001101001012122112212112211222111221112121111122121111221112221212122122122212122211111111111111111111", "positions_angstrom": [[3.743, 9.258, 7.542], [4.75, 4.379, 10.629], [0.996, 9.025, 6.7], [4.633, 2.001, 11.591], [5.669, 6.847, 7.708], [3.729, 0.395, 7.755], [1.188, 6.043, 6.381], [9.689, 3.949, 6.149], [3.616, 0.471, 14.966], [3.201, 7.417, 12.674], [9.905, 6.933, 17.531], [8.726, 0.976, 9.556], [1.416, 7.588, 10.66], [1.413, 4.005, 11.099], [6.398, 7.084, 9.133], [8.531, 9.186, 13.027], [1.563, 5.397, 18.893], [4.644, 6.99, 13.294], [0.273, 4.539, 10.117], [8.894, 2.144, 10.699], [5.824, 1.538, 14.066], [10.217, 5.008, 15.18], [3.985, 4.706, 6.502], [8.663, 2.417, 13.215], [9.791, 5.925, 13.959], [5.349, 4.508, 5.576], [6.988, 3.467, 7.41], [0.512, 3.203, 12.178], [10.451, 0.718, 12.208], [10.188, 5.199, 8.815], [9.614, 4.097, 7.776], [8.929, 10.032, 10.267], [8.946, 6.193, 9.099], [3.477, 3.138, 6.74], [0.487, 6.752, 13.105], [4.702, 2.614, 8.822], [6.002, 4.873, 11.466], [7.982, 9.36, 11.467], [4.14, 2.909, 10.339], [4.295, 1.884, 7.438], [7.902, 3.85, 13.437], [2.595, 9.152, 6.392], [4.532, 5.652, 7.752], [8.241, 4.316, 5.444], [0.747, 9.041, 8.311], [2.509, 3.074, 10.356], [1.809, 6.836, 12.065], [7.95, 7.78, 11.038], [1.319, 9.313, 13.038], [8.18, 1.117, 6.406], [0.695, 7.567, 6.033], [9.844, 1.242, 8.415], [0.072, 10.287, 6.212], [0.232, 5.026, 5.563], [1.734, 10.172, 10.51], [2.716, 5.594, 5.977], [6.854, 4.629, 6.258], [5.634, 1.477, 6.625], [7.288, 1.22, 8.816], [6.606, 3.68, 12.431], [9.772, 1.103, 6.764], [9.794, 2.156, 12.062], [5.046, 8.304, 7.205], [3.22, 8.6, 8.935], [7.294, 5.199, 10.602], [7.683, 6.622, 9.97], [6.85, 6.189, 6.768], [1.744, 8.818, 9.61], [0.929, 5.877, 7.992], [10.278, 2.436, 5.965], [1.439, 0.072, 12.048], [7.044, 1.832, 7.32], [5.598, 8.252, 13.69], [3.168, 3.259, 21.19], [3.125, 1.715, 16.489], [1.92, 6.751, 22.776], [6.023, 5.006, 23.2], [0.764, 8.883, 15.662], [0.494, 8.648, 17.565], [0.773, 5.002, 23.203], [1.92, 3.253, 22.776], [2.144, 8.429, 18.637], [8.418, 3.253, 21.191], [7.042, 3.198, 18.862], [3.484, 3.115, 14.852], [9.832, 8.501, 21.672], [7.17, 3.254, 22.777], [4.68, 9.667, 17.392], [3.571, 10.099, 18.95], [0.776, 8.502, 23.197], [4.582, 8.505, 21.672], [5.697, 10.255, 21.387], [4.186, 6.659, 17.382], [0.273, 5.083, 17.156], [8.874, 5.047, 12.933], [0.775, 1.504, 23.199], [8.417, 6.757, 21.19], [7.17, 0.59, 17.889], [5.115, 1.88, 16.906], [7.155, 5.301, 16.48], [3.216, 5.007, 23.148], [8.54, 6.873, 19.11], [0.446, 6.75, 21.387], [9.394, 1.616, 19.542], [4.55, 8.284, 19.559], [9.761, 8.57, 19.532], [8.443, 10.287, 19.055], [6.711, 7.258, 15.968], [0.448, 3.254, 21.386], [3.166, 10.253, 21.189], [7.333, 8.578, 18.83], [9.833, 5.002, 21.673], [1.922, 5.682, 16.256], [4.359, 4.921, 19.572], [5.084, 3.21, 18.593], [8.765, 1.861, 16.118], [8.467, 1.507, 23.148], [1.919, 10.252, 22.774], [6.831, 1.182, 16.024], [9.903, 10.338, 17.6], [2.205, 0.611, 17.927], [9.833, 1.504, 21.673], [6.024, 1.504, 23.202], [7.168, 6.754, 22.775], [5.72, 8.007, 17.681], [3.217, 8.504, 23.147], [3.125, 6.594, 19.076], [3.216, 1.506, 23.142], [6.867, 6.211, 18.336], [8.464, 5.005, 23.145], [4.582, 5.005, 21.673], [4.431, 1.462, 19.538], [8.468, 8.504, 23.148], [8.416, 10.255, 21.191], [3.684, 4.964, 16.002], [5.696, 3.254, 21.388], [3.167, 6.754, 21.19], [6.025, 8.507, 23.199], [3.137, 3.42, 17.647], [0.444, 10.253, 21.387], [8.723, 4.475, 17.37], [4.584, 1.504, 21.671], [7.17, 10.254, 22.778], [5.696, 6.756, 21.385], [7.263, 8.384, 14.428], [7.229, 9.833, 15.415], [0.313, 3.094, 17.914], [6.713, 10.29, 11.526], [8.77, 3.364, 19.051], [1.868, 10.177, 14.707], [5.481, 4.408, 16.892], [7.33, 4.087, 14.888], [4.401, 6.015, 14.542], [10.342, 1.548, 16.864], [2.134, 5.266, 11.791], [1.125, 1.399, 15.632], [6.468, 1.535, 12.166], [4.022, 1.741, 13.662], [1.96, 3.518, 19.32], [8.891, 7.172, 14.517], [10.241, 8.58, 13.897], [5.573, 6.185, 12.255], [9.482, 5.027, 19.626], [2.489, 1.073, 12.739]]}, "run_times": ["melt and quench of 2 cells with the learned potential PET-MAD, 64 runs (164 atoms): 3,174 to 5,339 s each on 4 vCPUs (AMD EPYC, Intel Xeon).", "r²SCAN relaxation, 128 runs (164 atoms): 105 to 850 s each on 16 vCPUs (AMD EPYC, Intel Xeon).", "HSE06 single point, 4 runs (164 atoms): 424 to 1,184 s each on 16 vCPUs (AMD EPYC, Intel Xeon)."]}